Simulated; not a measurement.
{"formula": "SrNi2P2", "space_group": "P4/nmm", "property": "relaxed structure and formation energy", "method": {"name": "r²SCAN", "program": "dft", "known_error": "On compounds other than oxides and halides in our tests, it missed measured formation enthalpies by 0.06 eV per atom and volumes by 1.6% on average. Its competing phases and elements may have used any of our builds. Put on one zero, their energies agreed within 0.13 meV per atom in nine of ten, but about one magnetic run in fifty ended in another state."}, "notes": ["A learned potential took the relaxation's first steps, and DFT finished it. No distortion of lower symmetry was looked for, except any that an order of spins or orbitals brings, so the crystal may be unstable against one.", "The hull is built from a list of measured and predicted phases of these elements, in the same method. Most of those were relaxed by a learned potential and then loosely by DFT, which in a few left the potential's cell as it was.", "In our tests the cohesive energies of 22 transition metals missed by 0.4 eV per atom on average, and a compound carries its elements' errors in proportion.", "The states at the Fermi level are averaged over about 0.1 eV.", "A label such as Ni1 counts that element's sites, in the structure's order.", "The formation energy is relative to fcc Sr (ferromagnetic in r²SCAN, unlike the real metal; the moments lower that metal by about 8 meV per Sr atom), ferromagnetic fcc Ni and black P (measured enthalpies usually start from red P or else from white P, which lies higher)."], "caution": "Some of these results are doubtful; see the notes after them.", "structure": {"origin_choice": 2, "cell": {"a": 4.053, "c": 9.412}, "sites": [["Sr", "2c", 0.25, 0.25, 0.2521], ["Ni", "2a", 0.75, 0.25, 0], ["Ni", "2c", 0.25, 0.25, 0.6098], ["P", "2b", 0.75, 0.25, 0.5], ["P", "2c", 0.25, 0.25, 0.8754]], "relaxed_in": "r²SCAN", "before_relaxation": {"source": "a calculated one from the Alexandria database", "space_group": "P4/nmm", "origin_choice": 2, "cell": {"a": 4.085, "c": 9.409}, "sites": [["Sr", "2c", 0.25, 0.25, 0.2522], ["Ni", "2a", 0.75, 0.25, 0], ["Ni", "2c", 0.25, 0.25, 0.6116], ["P", "2b", 0.75, 0.25, 0.5], ["P", "2c", 0.25, 0.25, 0.8739]]}}, "values": {"formation_energy_eV_per_atom": -0.809, "energy_above_hull_meV_per_atom": 63, "cohesive_energy_eV_per_atom": 4.38, "band_gap_eV": 0.0, "states_at_fermi_level_per_eV_per_atom": 0.65, "unenhanced_sommerfeld_coefficient_mJ_per_K2_per_mol_of_atoms": 1.54, "density_g_per_cm3": 5.73, "volume_Å3_per_atom": 15.46, "magnetic_order": "none", "dimensions_of_bonding": 3, "is_polar": false, "nearest_neighbours_Å": {"Ni–P": 2.27, "Sr–P": 3.09}, "neighbours": {"Sr": "8 P (4 at 3.09 and 4 at 3.11 Å) and 8 Ni (4 at 3.12 and 4 at 3.15 Å) [1 more P at 3.55 Å]", "Ni1": "4 P at 2.34 Å and 4 Ni at 2.87 Å [NiP₄ tetrahedron, angles 105 to 120°]", "Ni2": "5 P (4 at 2.27 and 1 at 2.50 Å) [distorted NiP₅ square pyramid]", "P1": "4 Ni at 2.27 Å and 4 Sr at 3.09 Å", "P2": "5 Ni (4 at 2.34 and 1 at 2.50 Å) and 4 Sr at 3.11 Å"}, "lowest_mixture_of_other_formulas": [{"formula": "SrNi5P3", "space_group": "Cmcm", "share_of_atoms": 0.72, "formation_energy_eV_per_atom": -0.764, "structure_is_from": "the Materials Project"}, {"formula": "Sr3P4", "space_group": "Fdd2", "share_of_atoms": 0.28, "formation_energy_eV_per_atom": -1.147, "structure_is_from": "the Materials Project"}], "energy_above_that_mixture_meV_per_atom": 62}, "measured": ["Measured on SrNi2P2 (phase not stated): band gap 0 eV (a metal, no gap)."], "notes_on_the_results": {"notes": ["Through its 8 P, Sr shares faces with 4 Sr and 5 Ni, edges with 4 Sr and 4 Ni, and corners with 4 Sr and 12 Ni. Through its 4 P, Ni1 shares edges with 4 Sr and 4 Ni, and corners with 8 Sr and 8 Ni (Ni–P–Ni 120°). Through its 5 P, Ni2 shares faces with 5 Sr, edges with 4 Ni, and corners with 4 Sr and 8 Ni (Ni–P–Ni 120 to 126°).", "The crystal lies 63 meV per atom above another structure of this formula, one built by analogy with a form of SrFe₂P₂, in space group I4/mmm. That structure has a formation energy of −0.871 eV per atom and 16.8 Å³ per atom, and is listed with 5 atoms in its primitive cell. On its own mesh of k-points, that structure's gap is zero in r²SCAN.", "Another structure of this formula, one from the Materials Project in space group Immm, lies 55 meV per atom below the crystal.", "No lower state came from starting with parallel or opposed spins."]}, "run_times": {"relaxation_and_ground_state": ["The learned potential PET-OMat, first guess at the structure, which DFT may not use (10 atoms): 7 s on 4 vCPUs (AMD EPYC).", "r²SCAN single point, 10 runs: from 7 s (10 atoms, 196 k-points, light settings) to 19 s (10 atoms, 196 k-points, spin-polarised, light settings) on 4 vCPUs (Intel Xeon), summing to 2.1 min.", "r²SCAN single point, 2 runs (20 atoms, spin-polarised, light settings): 6 s (98 k-points) and 19 s (128 k-points) on 16 vCPUs.", "r²SCAN relaxation (10 atoms, 256 k-points, 6 steps): 15 s on 4 vCPUs (Intel Xeon).", "r²SCAN relaxation (10 atoms, 576 k-points, 4 steps): 5 s on 16 vCPUs (AMD EPYC).", "r²SCAN single point with band energies (10 atoms, 294 k-points, bands at 148 k-points): 5 s on 16 vCPUs (AMD EPYC).", "Together these used 19 vCPU-minutes."]}}